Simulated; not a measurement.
{"formula": "C7H6CuIN4", "space_group": "P-1", "property": "refractive index and optical absorption", "method": {"name": "r²SCAN+rVV10 by independent particles, moved to HSE06's gap, without excitons, local fields, phonons or spin–orbit coupling", "program": "dft", "known_error": "In our tests on 54 crystals with direct gaps over 1.2 eV, it missed the refractive index measured below the gap by 3% on average, while Abbe numbers were about a quarter too high, and absorption near the edge was often only half the measured."}, "notes": ["Local fields would lower the index and the absorption most for light polarised perpendicular to its chains. If p, d or f levels of I form a band edge, spin–orbit coupling mixes them, which can brighten a weak or forbidden transition, though not one that parity forbids, and can shrink the spread between polarisations.", "The onsets share the error of HSE06's gap. In our tests on 80 compounds of Cu or Ag, HSE06 missed the measured gap by 0.35 eV on average, and was usually too narrow.", "The remaining notes are on the crystal's structure and ground state.", "r²SCAN binds monovalent Cu in halides too weakly against divalent Cu and the metal, by 0.3 to 0.5 eV for each Cu atom in our tests against measurement. So it makes the real CuCl, CuBr and CuI unstable, and halides with less Cu too stable.", "r²SCAN+rVV10 puts Cu's and Ag's filled d levels too high, so such a compound's gap is typically 0.6 to 1.1 eV too narrow, and can close."], "caution": "Some of these results are doubtful; see the notes after them.", "structure": {"cell": {"a": 7.737, "b": 8.047, "c": 8.668, "alpha": 104.62, "beta": 98.26, "gamma": 118.34}, "sites": [["Cu", "2i", 0.1412, 0.1001, 0.4326], ["C", "2i", 0.0039, 0.6531, 0.8909], ["C", "2i", 0.1032, 0.1735, 0.9139], ["C", "2i", 0.1483, 0.3159, 0.068], ["C", "2i", 0.199, 0.7692, 1.0082], ["C", "2i", 0.2338, 0.9081, 0.1593], ["C", "2i", 0.3559, 0.5071, 0.7046], ["C", "2i", 0.4393, 0.5948, 0.3208], ["N", "2i", 0.0852, 0.9366, 0.1987], ["N", "2i", 0.3489, 0.4252, 0.1825], ["N", "2i", 0.3725, 0.358, 0.6052], ["N", "2i", 0.48, 0.3592, 0.165], ["H", "2i", 0.0284, 0.4556, 0.2295], ["H", "2i", 0.2193, 0.1458, 0.8803], ["H", "2i", 0.2199, 0.5147, 0.6769], ["H", "2i", 0.3255, 0.7551, 0.9824], ["H", "2i", 0.3846, 1.0004, 0.2529], ["H", "2i", 0.3688, 0.6789, 0.3625], ["I", "2i", 0.1774, 0.846, 0.5715]], "relaxed_in": "r²SCAN+rVV10", "starting_structure": "a measured one from the Crystallography Open Database"}, "values": {"refractive_index_at_long_wavelengths": 1.95, "electronic_permittivity": 3.81, "refractive_index_at_589_nm": 2.08, "refractive_index_at_589_nm_by_polarisation": {"at 34° from b": 1.83, "at 21° from a": 2.09, "at 49° from c": 2.28}, "birefringence_at_long_wavelengths": 0.381, "birefringence_at_589_nm": 0.448, "abbe_number": null, "onset_of_direct_absorption_at_1_per_μm_eV": 2.53, "onset_above_band_gap_eV": 0.05, "onset_of_direct_absorption_at_10_per_μm_eV": 3.04, "direct_absorption_at_589_nm_per_μm": 0, "efficiency_of_an_ideal_solar_cell_0.5_μm_thick_by_direct_absorption_percent": 11.6}, "ground_state": {"method": "r²SCAN+rVV10", "program": "dft", "energy_above_hull_meV_per_atom": 237, "magnetic_order": "none"}, "notes_on_the_results": {"notes": ["Every transition is moved up by 1.05 eV, which makes the least direct gap 2.52 eV, as in HSE06. The band gap in HSE06 is 2.48 eV, and without phonons nothing is absorbed between the two.", "The transition across r²SCAN+rVV10's least direct gap, at Γ, is forbidden or nearly so: its Kane energy 2|p|²/m is under 0.01 eV. The first transition at that point whose mean Kane energy is 1 eV or more lies 2.60 eV higher.", "Some polarisation reaches 1 per μm at 2.52 eV, and at 2.70 eV all of them do, a spread of 0.19 eV. The first polarisation lies at 10° from c and the last at 31° from a, 85° apart.", "Up to 10 eV, the mean ε₂, smoothed by 0.1 eV, has 5 peaks, of which the lowest in energy and the most prominent are 1.4 at 3.3 eV, 3.8 at 5.5 eV, 3.2 at 6.7 eV and 4.2 at 8.4 eV.", "The mean index rises by 0.2765 from 656 to 486 nm, for an Abbe number of 3.9, which doesn't count, since the crystal absorbs at or near those wavelengths.", "Sunlight (AM1.5G) offers 6.5 mA/cm² above the band gap of 2.48 eV, of which a film 500 nm thick on a mirror, with no reflection at its front, absorbs 5.8. With only the radiative loss of a perfect absorber with that gap, a film's efficiency would be 11.6%.", "Spin–orbit coupling, which is left out, narrows the least direct gap by 0.06 eV, and may move the onsets by as much.", "The remaining notes are on the crystal's structure and ground state.", "Its volume ends 7% smaller than in the measured structure from which it began. The calculation leaves out thermal and zero-point expansion."]}, "run_times": {"this_property": ["HSE06 single point with band energies (38 atoms, 48 k-points, bands at 4 k-points): 45 s on 32 vCPUs (AMD EPYC).", "r²SCAN+rVV10 single point with independent-particle optics (38 atoms, 48 k-points, 191 bands, k·p interpolation between the k-points): 45 s on 16 vCPUs (AMD EPYC).", "r²SCAN+rVV10 single point with independent-particle optics (38 atoms, 48 k-points, 1 k-point for the optics, 47 empty bands): 29 s on 16 vCPUs (AMD EPYC).", "Together these used 44 vCPU-minutes."]}}